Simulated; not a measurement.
{"formula": "Pb5Zr3Ti2O15", "space_group": "Cmm2", "property": "effective masses", "method": {"name": "r²SCAN without spin–orbit coupling or phonons, as the bare bands' conductivity masses, averaged over each edge's carriers at 300 K", "program": "The DFT code and BoltzTraP2 26.3.1", "known_error": "Without spin–orbit coupling, masses in compounds of Tl, Pb, Bi, Po or At can be far off, and in our tests on two lead chalcogenides were about four times the measured ones or more."}, "notes": ["A carrier's mass is the harmonic mean over directions.", "The distance to the next band is the least at one k-point, among the states within 0.1 eV of the edge.", "Spin–orbit coupling on its heavy atoms can change the masses markedly.", "Coordinates of k are in the reciprocal axes of the conventional cell.", "The remaining notes are on the crystal's structure and ground state.", "The gap in r²SCAN is typically 20 to 30% too narrow, by our tests."], "structure": {"cell": {"a": 5.692, "b": 28.484, "c": 4.302}, "sites": [["Pb", "2a", 0, 0, 0], ["Pb", "4e", 0, 0.2032, 0.0131], ["Pb", "4e", 0, 0.3966, 0.0047], ["Zr", "2b", 0, 0.5, 0.5668], ["Zr", "4e", 0, 0.1037, 0.5698], ["Ti", "4e", 0, 0.2977, 0.5634], ["O", "2b", 0, 0.5, 0.1096], ["O", "4c", 0.25, 0.25, 0.6586], ["O", "4e", 0, 0.1043, 0.1116], ["O", "4e", 0, 0.2967, 0.1571], ["O", "8f", 0.2369, 0.3457, 0.6532], ["O", "8f", 0.2477, 0.0516, 0.6505]], "relaxed_in": "r²SCAN", "starting_structure": "a calculated one from the Alexandria database"}, "values": {"electron_mass_mₑ": 1.4, "electron_masses_by_direction_mₑ": {"along a": 0.63, "along b": 3.0, "along c": 6.7}, "electron_density_of_states_mass_mₑ": 2.0, "effective_density_of_conduction_states_at_300_K_per_cm3": 7.3e+19, "conduction_bottom_at": "zone-boundary point k = (0, 0, 0.5)", "distance_to_the_next_conduction_band_eV": 0.21, "hole_mass_mₑ": 0.62, "hole_masses_by_direction_mₑ": {"along a": 0.49, "along b": 0.51, "along c": 1.2}, "hole_density_of_states_mass_mₑ": 1.1, "effective_density_of_valence_states_at_300_K_per_cm3": 2.8e+19, "valence_top_at": "zone-boundary point k = (0.5, 0.5, 0)", "distance_to_the_next_valence_band_eV": 0.0}, "ground_state": {"method": "r²SCAN", "program": "dft", "energy_above_hull_meV_per_atom": 31, "magnetic_order": "none"}, "run_times": {"this_property": ["r²SCAN single point with band energies, 6 runs (25 atoms, 30 k-points): from 14 s (bands at 36 k-points) to 80 s (bands at 320 k-points) on 16 vCPUs (AMD EPYC), summing to 5.5 min.", "BoltzTraP2, band interpolation and Boltzmann transport (25 atoms, 5 bands, 638 irreducible k-points): 13 s on 4 vCPUs (AMD EPYC).", "Together these used 89 vCPU-minutes."]}}